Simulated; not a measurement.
{"material": "PbSnO₃/BaZr₀.₇₅Sn₀.₂₅O₃ on BaZr₀.₇₅Sn₀.₂₅O₃(001)", "family": "junctions of perovskite oxides", "design": {"substrate": "BaZr0.75Sn0.25O3", "face": "001", "first": "PbSnO3", "second": "BaZr0.75Sn0.25O3"}, "junction": "PbSnO₃/BaZr₀.₇₅Sn₀.₂₅O₃ on BaZr₀.₇₅Sn₀.₂₅O₃(001)", "structure": "perovskite", "substrate": "BaZr₀.₇₅Sn₀.₂₅O₃", "face": "(001)", "method": {"program": "dft", "version": "0.2.0 for most permittivities and relaxations of superlattices", "settings": "PAW at 520 eV. Each layer is relaxed in r²SCAN as a strained bulk crystal. Its band edges are those of a dielectric-dependent hybrid, which is PBE0 with its share of exact exchange set once to the inverse of the layer's electronic permittivity in r²SCAN. r²SCAN adds the shifts from a finer k-mesh and from spin–orbit coupling. The potentials at the atoms of an r²SCAN superlattice line up the two layers, whose middles are held while the interfaces relax, and the barriers are the mean of its two interfaces'."}, "check_against_measurements": {"summary": "The barrier for holes was compared with five measured junctions (Schafranek et al., 2011; Treske et al., 2015; Baniecki et al., 2017; Kim et al., 2019; Hoffmann et al., 2026), which are too few for a verdict. Two of the five are photoemission values that their authors think 0.3 and 0.4 eV too small, and two more junctions were left out since laboratories disagree. Its mean error was 0.58 eV in a value, more than the measured values' mean size of 0.34 eV, and 0.43 eV in a change between two junctions, which beats predicting no change (0.73 eV) only through one of the five. Two barriers calculated as 1.1 eV were measured as 0.16 and 0.30 eV, and one calculated as −0.54 eV as 0.15 eV. HSE06, which hadn't been chosen beforehand, did better on the same five, with 0.37 eV in a value and 0.16 eV in a change. The barrier for electrons did worse than predicting no change, with a mean error of 1.2 eV on six junctions, whose values were derived from valence offsets and gaps, or from tunnelling fits that their authors call underestimates (Kim et al., 2017 and 2019; Cho et al., 2021). Alloys and the gaps are unchecked.", "properties": {"barrier for holes": {"bar": "missed, with too few cases, an error in a change of 0.43 eV, against a bar of 0.35 and 0.73 for predicting no change, and an error in a value of 0.58 eV, against a bar of 0.17", "least_change_taken_as_resolved": "0.75 eV"}}, "failed": {"barrier for electrons": "an error in a change of 0.83 eV, against a bar of 0.13 and 0.27 for predicting no change"}}, "warnings": "An alloy is one small ordered cell, the interfaces are undoped, and the atoms don't vibrate. Whether a layer could be grown, or would relax its strain, separate or take another structure, is untested. Each bulk layer keeps a centre of inversion, so a ferroelectric is calculated unpolarised. The superlattice's free planes can polarise. In five junctions with a titanate, barring their moves in the plane changed the r²SCAN line-up by up to 0.05 eV. Relaxed in the DFT code's r²SCAN, eleven alloys' lattice constants lay from 0.1% below to 0.8% above the interpolated ones, so an alloy's strains can be out by that much. Two B cations in equal amounts are in rock-salt order, whose gap may be far from a random alloy's. The layers share an AO plane at one interface and a BO₂ plane at the other, and the barriers are the mean of the two. Those planes leave no charge even where the cations' valences differ, so any electron gas is left out.", "definitions": "The barrier for electrons is the second layer's conduction edge less the first's, and that for holes is the first's valence edge less the second's. Of the four methods, the last is the result, and the only one that the check against measurements speaks of. The substrate only sets the lattice in the plane. Strain is positive under tension, against a lattice that in an alloy is interpolated linearly between calculated ones.", "barriers_from_the_first_layer_into_the_second_eV": {"r²SCAN": {"electrons": 1.543, "holes": 0.323}, "HSE06": {"electrons": 1.682, "holes": 0.526}, "dielectric-dependent hybrid": {"electrons": 1.833, "holes": 0.766}, "that hybrid with spin–orbit coupling": {"electrons": 1.857, "holes": 0.748}}, "calculated_alignment": "straddling (type I)", "layers": [{"material": "PbSnO₃", "is_an_ordered_model_of_an_alloy": false, "strains_along_the_cell_vectors_in_the_plane_percent": [2.81, 2.81], "principal_strains_in_the_plane_percent": [2.81, 2.81], "strain_along_the_growth_percent": -2.5, "mean_bonds_A": {"Sn–O": 2.091}, "mean_B_O_B_angles_degrees": {"in the plane": 161.3, "across the plane": 156.3}, "electronic_permittivity_r2scan": 5.63, "share_of_exact_exchange": 0.178, "orbitals_of_the_edges_r2scan": {"valence": {"O 2p": 0.756, "Pb 6s": 0.236}, "conduction": {"O 2s": 0.112, "O 2p": 0.31, "Sn 5s": 0.53, "Pb 6s": 0.044}}, "gap_eV": {"r²SCAN": 2.041, "HSE06": 2.679, "dielectric-dependent hybrid": 2.839, "that hybrid with spin–orbit coupling": 2.83}, "structure_before_relaxing_A": {"symbols": ["O", "O", "O", "O", "O", "O", "O", "O", "O", "O", "O", "O", "Sn", "Sn", "Sn", "Sn", "Pb", "Pb", "Pb", "Pb"], "cell": [[5.921, 0.0, 0.0], [0.0, 5.921, 0.0], [0.0, 0.0, 8.009566]], "positions": [[1.332225, 1.628275, -0.20025], [4.292725, 1.332225, 0.20025], [1.628275, 4.588775, -0.20025], [4.588775, 4.292725, 0.20025], [0.296033, 0.0, 2.002391], [2.664467, 2.9605, 2.002391], [1.332225, 1.628275, 4.205033], [4.292725, 1.332225, 3.804533], [1.628275, 4.588775, 4.205033], [4.588775, 4.292725, 3.804533], [-0.296033, 0.0, 6.007174], [3.256533, 2.9605, 6.007174], [0.0, 0.0, 0.0], [2.9605, 2.9605, 0.0], [0.0, 0.0, 4.004783], [2.9605, 2.9605, 4.004783], [2.9605, 0.0, 2.002391], [0.0, 2.9605, 2.002391], [2.9605, 0.0, 6.007174], [0.0, 2.9605, 6.007174]]}, "structure_after_relaxing_A": {"symbols": ["O", "O", "O", "O", "O", "O", "O", "O", "O", "O", "O", "O", "Sn", "Sn", "Sn", "Sn", "Pb", "Pb", "Pb", "Pb"], "cell": [[5.921, 0.0, 0.0], [0.0, 5.921, 0.0], [0.0, 0.0, 7.940565]], "positions": [[1.476828, 1.483593, 7.594992], [4.437328, 1.476907, 0.345573], [1.483672, 4.444093, 7.594992], [4.444172, 4.437407, 0.345573], [0.415621, 0.001224, 1.985141], [2.544879, 2.961724, 1.985141], [1.476828, 1.483593, 4.315856], [4.437328, 1.476907, 3.62471], [1.483672, 4.444093, 4.315856], [4.444172, 4.437407, 3.62471], [5.505379, -0.001224, 5.955424], [3.376121, 2.959276, 5.955424], [0.0, -0.0, 0.0], [2.9605, 2.9605, 0.0], [0.0, 0.0, 3.970283], [2.9605, 2.9605, 3.970283], [3.08011, -0.002292, 1.985141], [-0.11961, 2.958208, 1.985141], [2.84089, 0.002292, 5.955424], [0.11961, 2.962792, 5.955424]]}}, {"material": "BaZr₀.₇₅Sn₀.₂₅O₃", "is_an_ordered_model_of_an_alloy": true, "strains_along_the_cell_vectors_in_the_plane_percent": [0.0, 0.0], "principal_strains_in_the_plane_percent": [0.0, 0.0], "strain_along_the_growth_percent": -0.03, "mean_bonds_A": {"Zr–O": 2.098, "Sn–O": 2.079}, "mean_B_O_B_angles_degrees": {"in the plane": 179.9, "across the plane": 180.0}, "electronic_permittivity_r2scan": 4.38, "share_of_exact_exchange": 0.228, "orbitals_of_the_edges_r2scan": {"valence": {"O 2p": 1.0}, "conduction": {"Zr 4d": 0.997}}, "gap_eV": {"r²SCAN": 3.907, "HSE06": 4.887, "dielectric-dependent hybrid": 5.438, "that hybrid with spin–orbit coupling": 5.434}, "structure_before_relaxing_A": {"symbols": ["O", "O", "O", "O", "O", "O", "O", "O", "O", "O", "O", "O", "Zr", "Zr", "Zr", "Sn", "Ba", "Ba", "Ba", "Ba"], "cell": [[5.921, 0.0, 0.0], [0.0, 5.921, 0.0], [0.0, 0.0, 8.373]], "positions": [[1.332225, 1.628275, -0.209339], [4.292725, 1.332225, 0.209339], [1.628275, 4.588775, -0.209339], [4.588775, 4.292725, 0.209339], [0.29603, 0.0, 2.09325], [2.66447, 2.9605, 2.09325], [1.332225, 1.628275, 4.395839], [4.292725, 1.332225, 3.977161], [1.628275, 4.588775, 4.395839], [4.588775, 4.292725, 3.977161], [-0.29603, 0.0, 6.27975], [3.25653, 2.9605, 6.27975], [0.0, 0.0, 0.0], [2.9605, 2.9605, 0.0], [0.0, 0.0, 4.1865], [2.9605, 2.9605, 4.1865], [2.9605, 0.0, 2.09325], [0.0, 2.9605, 2.09325], [2.9605, 0.0, 6.27975], [0.0, 2.9605, 6.27975]]}, "structure_after_relaxing_A": {"symbols": ["O", "O", "O", "O", "O", "O", "O", "O", "O", "O", "O", "O", "Zr", "Zr", "Zr", "Sn", "Ba", "Ba", "Ba", "Ba"], "cell": [[5.921, 0.0, 0.0], [0.0, 5.921, 0.0], [0.000118, 0.0004, 8.370166]], "positions": [[1.478322, 1.484055, 8.370965], [4.437339, 1.47819, -0.000598], [1.483779, 4.44321, 8.370764], [4.442795, 4.437344, -0.000799], [-0.000263, 0.000588, 2.097313], [2.960697, 2.960925, 2.109063], [1.489731, 1.488256, 4.184298], [4.432996, 1.489864, 4.185621], [1.488121, 4.431536, 4.184545], [4.431386, 4.433144, 4.185868], [5.921381, -0.000188, 6.272853], [2.960421, 2.960475, 6.261103], [0.0, -0.0, 0.0], [2.9605, 2.9605, 0.0], [5.9e-05, 0.0002, 4.185083], [2.960559, 2.9607, 4.185083], [2.960913, 0.000295, 2.103868], [-0.000349, 2.961078, 2.103882], [2.960204, 0.000104, 6.266298], [0.000466, 2.960321, 6.266284]]}}], "superlattice": {"thicknesses_A": {"BaZr₀.₇₅Sn₀.₂₅O₃": 23.0, "PbSnO₃": 25.8}, "atoms_held": [1, 3, 6, 8, 11, 14, 17, 20, 23, 26, 29, 31, 34, 36, 39, 42, 45, 48, 51, 53, 56, 59, 63, 66, 70, 73, 76, 79, 82, 85, 89, 92, 95, 98, 102, 105, 108, 111, 115, 118], "structure_before_relaxing_A": {"symbols": ["O", "O", "O", "O", "O", "O", "O", "O", "O", "O", "O", "O", "O", "O", "O", "O", "O", "O", "O", "O", "O", "O", "O", "O", "O", "O", "O", "O", "O", "O", "O", "O", "O", "Zr", "Zr", "Zr", "Zr", "Zr", "Zr", "Zr", "Zr", "Sn", "Sn", "Sn", "Ba", "Ba", "Ba", "Ba", "Ba", "Ba", "Ba", "Ba", "Ba", "Ba", "Ba", "O", "O", "O", "O", "O", "O", "O", "O", "O", "O", "O", "O", "O", "O", "O", "O", "O", "O", "O", "O", "O", "O", "O", "O", "O", "O", "O", "O", "O", "O", "O", "O", "O", "O", "O", "O", "O", "O", "O", "Sn", "Sn", "Sn", "Sn", "Sn", "Sn", "Sn", "Sn", "Sn", "Sn", "Sn", "Sn", "Sn", "Pb", "Pb", "Pb", "Pb", "Pb", "Pb", "Pb", "Pb", "Pb", "Pb", "Pb", "Pb", "Pb"], "cell": [[5.921, 0.0, 0.0], [0.0, 5.921, 0.0], [0.000324, 0.0011, 48.824793]], "positions": [[1.478204, 1.483655, 0.000799], [1.478322, 1.484055, 8.370965], [1.47844, 1.484455, 16.741131], [4.437457, 1.47859, 8.369568], [4.437575, 1.47899, 16.739734], [1.483661, 4.44281, 0.000598], [1.483779, 4.44321, 8.370764], [1.483897, 4.44361, 16.74093], [4.442913, 4.437744, 8.369367], [4.443031, 4.438144, 16.739533], [5.920737, 0.000588, 2.097313], [5.920855, 0.000988, 10.467479], [5.920973, 0.001388, 18.837645], [2.960697, 2.960925, 2.109063], [2.960815, 2.961325, 10.479229], [2.960933, 2.961725, 18.849395], [1.489731, 1.488256, 4.184298], [1.489849, 1.488656, 12.554464], [1.489967, 1.489056, 20.92463], [4.432996, 1.489864, 4.185621], [4.433114, 1.490264, 12.555787], [4.433232, 1.490664, 20.925953], [1.488121, 4.431536, 4.184545], [1.488239, 4.431936, 12.554711], [1.488357, 4.432336, 20.924877], [4.431386, 4.433144, 4.185868], [4.431504, 4.433544, 12.556034], [4.431622, 4.433944, 20.9262], [0.000381, 5.920812, 6.272853], [0.000499, 5.921212, 14.643019], [2.960421, 2.960475, 6.261103], [2.960539, 2.960875, 14.631269], [2.960657, 2.961275, 23.001435], [0.0, 0.0, -0.0], [0.000118, 0.0004, 8.370166], [0.000236, 0.0008, 16.740332], [2.960618, 2.9609, 8.370166], [2.960736, 2.9613, 16.740332], [5.9e-05, 0.0002, 4.185083], [0.000177, 0.0006, 12.555249], [0.000295, 0.001, 20.925415], [2.960559, 2.9607, 4.185083], [2.960677, 2.9611, 12.555249], [2.960795, 2.9615, 20.925415], [2.960913, 0.000295, 2.103868], [2.961031, 0.000695, 10.474034], [2.961149, 0.001095, 18.8442], [5.920651, 2.961078, 2.103882], [5.920769, 2.961478, 10.474048], [5.920887, 2.961878, 18.844214], [2.960204, 5.921104, 6.266298], [2.960322, 0.000504, 14.636464], [0.000466, 2.960321, 6.266284], [0.000584, 2.960721, 14.63645], [0.000702, 2.961121, 23.006616], [1.477153, 1.484693, 24.657525], [1.477153, 1.484693, 32.59809], [1.477153, 1.484693, 40.538655], [4.437652, 1.478007, 25.348671], [4.437652, 1.478007, 33.289236], [4.437652, 1.478007, 41.229801], [4.437328, 1.476907, 0.345573], [1.483997, 4.445193, 24.657525], [1.483997, 4.445193, 32.59809], [1.483997, 4.445193, 40.538655], [4.444496, 4.438507, 25.348671], [4.444496, 4.438507, 33.289236], [4.444496, 4.438507, 41.229801], [4.444172, 4.437407, 0.345573], [0.415946, 0.002324, 26.988239], [0.415946, 0.002324, 34.928804], [0.415946, 0.002324, 42.869369], [2.545204, 2.962824, 26.988239], [2.545204, 2.962824, 34.928804], [2.545204, 2.962824, 42.869369], [1.477153, 1.484693, 29.318954], [1.477153, 1.484693, 37.259519], [1.477153, 1.484693, 45.200084], [4.437652, 1.478007, 28.627808], [4.437652, 1.478007, 36.568373], [4.437652, 1.478007, 44.508938], [1.483997, 4.445193, 29.318954], [1.483997, 4.445193, 37.259519], [1.483997, 4.445193, 45.200084], [4.444496, 4.438507, 28.627808], [4.444496, 4.438507, 36.568373], [4.444496, 4.438507, 44.508938], [5.505704, 5.920876, 23.017957], [5.505704, 5.920876, 30.958522], [5.505703, 5.920876, 38.899087], [5.505704, 5.920876, 46.839652], [3.376445, 2.960376, 30.958522], [3.376446, 2.960376, 38.899087], [3.376445, 2.960376, 46.839652], [0.000325, 0.0011, 25.003098], [0.000325, 0.0011, 32.943663], [0.000325, 0.0011, 40.884228], [2.960824, 2.9616, 25.003098], [2.960824, 2.9616, 32.943663], [2.960824, 2.9616, 40.884228], [2.9605, 2.9605, -0.0], [0.000325, 0.0011, 28.973381], [0.000325, 0.0011, 36.913946], [0.000325, 0.0011, 44.854511], [2.960825, 2.9616, 28.973381], [2.960824, 2.9616, 36.913946], [2.960824, 2.9616, 44.854511], [3.080435, 5.919808, 26.988239], [3.080435, 5.919808, 34.928804], [3.080434, 5.919808, 42.869369], [5.801714, 2.959308, 26.988239], [5.801715, 2.959308, 34.928804], [5.801715, 2.959308, 42.869369], [2.841214, 0.003392, 23.017957], [2.841214, 0.003392, 30.958522], [2.841214, 0.003392, 38.899087], [2.841214, 0.003392, 46.839652], [0.119935, 2.963892, 30.958522], [0.119935, 2.963892, 38.899087], [0.119935, 2.963892, 46.839652]]}, "structure_after_relaxing_A": {"symbols": ["O", "O", "O", "O", "O", "O", "O", "O", "O", "O", "O", "O", "O", "O", "O", "O", "O", "O", "O", "O", "O", "O", "O", "O", "O", "O", "O", "O", "O", "O", "O", "O", "O", "Zr", "Zr", "Zr", "Zr", "Zr", "Zr", "Zr", "Zr", "Sn", "Sn", "Sn", "Ba", "Ba", "Ba", "Ba", "Ba", "Ba", "Ba", "Ba", "Ba", "Ba", "Ba", "O", "O", "O", "O", "O", "O", "O", "O", "O", "O", "O", "O", "O", "O", "O", "O", "O", "O", "O", "O", "O", "O", "O", "O", "O", "O", "O", "O", "O", "O", "O", "O", "O", "O", "O", "O", "O", "O", "O", "Sn", "Sn", "Sn", "Sn", "Sn", "Sn", "Sn", "Sn", "Sn", "Sn", "Sn", "Sn", "Sn", "Pb", "Pb", "Pb", "Pb", "Pb", "Pb", "Pb", "Pb", "Pb", "Pb", "Pb", "Pb", "Pb"], "cell": [[5.921, 0.0, 0.0], [0.0, 5.921, 0.0], [0.000324, 0.0011, 48.824793]], "positions": [[1.575987, 1.404644, -0.063387], [1.478322, 1.484055, 8.370965], [1.492518, 1.469049, 16.704075], [4.437457, 1.47859, 8.369568], [4.4548, 1.495196, 16.770519], [1.427106, 4.337507, -0.075872], [1.483779, 4.44321, 8.370764], [1.468012, 4.429043, 16.695018], [4.442913, 4.437744, 8.369367], [4.428167, 4.454007, 16.755061], [6.056017, -0.010648, 2.118229], [5.920855, 0.000988, 10.467479], [6.013885, -0.018557, 18.83425], [2.811219, 2.967372, 2.134806], [2.960815, 2.961325, 10.479229], [2.871069, 2.978649, 18.826754], [1.482204, 1.494189, 4.260113], [1.489849, 1.488656, 12.554464], [1.459669, 1.539179, 20.95071], [4.423391, 1.48758, 4.150077], [4.433114, 1.490264, 12.555787], [4.444837, 1.505528, 20.787322], [1.488404, 4.438198, 4.265719], [1.488239, 4.431936, 12.554711], [1.549011, 4.480522, 21.023375], [4.432084, 4.430232, 4.154958], [4.431504, 4.433544, 12.556034], [4.466904, 4.40992, 20.787103], [-0.036648, 5.924116, 6.281192], [0.000499, 5.921212, 14.643019], [2.997595, 2.960186, 6.270663], [2.960539, 2.960875, 14.631269], [3.161663, 3.150324, 22.954381], [-0.041019, 0.037103, 0.055878], [0.000118, 0.0004, 8.370166], [0.005367, -0.000281, 16.735034], [2.960618, 2.9609, 8.370166], [2.952996, 2.962232, 16.729134], [0.006577, 0.004619, 4.205107], [0.000177, 0.0006, 12.555249], [-0.026693, 0.014955, 20.909802], [2.951232, 2.963246, 4.20275], [2.960677, 2.9611, 12.555249], [2.973636, 2.942672, 20.882974], [2.947793, 0.005259, 2.131192], [2.961031, 0.000695, 10.474034], [2.951029, -0.003535, 18.844531], [5.92288, 2.982399, 2.134887], [5.920769, 2.961478, 10.474048], [5.922487, 2.963811, 18.812959], [2.963967, 5.922632, 6.277342], [2.960322, 0.000504, 14.636464], [-0.004451, 2.963106, 6.278294], [0.000584, 2.960721, 14.63645], [-8e-06, 2.936969, 22.935322], [1.494021, 1.489517, 24.765205], [1.477153, 1.484693, 32.59809], [1.486458, 1.461783, 40.555445], [4.548415, 1.60046, 25.179576], [4.437652, 1.478007, 33.289236], [4.395712, 1.416017, 41.198879], [4.451605, 1.496801, 0.237661], [1.539053, 4.492491, 24.751225], [1.483997, 4.445193, 32.59809], [1.478693, 4.423839, 40.551316], [4.380673, 4.526759, 25.163445], [4.444496, 4.438507, 33.289236], [4.494885, 4.372786, 41.19806], [4.429238, 4.431961, 0.219771], [0.323908, 0.188233, 26.981888], [0.415946, 0.002324, 34.928804], [0.363091, -0.18964, 42.859683], [2.653356, 3.158863, 26.977566], [2.545204, 2.962824, 34.928804], [2.608853, 2.769609, 42.865302], [1.452448, 1.535871, 29.246708], [1.477153, 1.484693, 37.259519], [1.550947, 1.39808, 45.121365], [4.518396, 1.56952, 28.681205], [4.437652, 1.478007, 36.568373], [4.385955, 1.394854, 44.596654], [1.509316, 4.493595, 29.247719], [1.483997, 4.445193, 37.259519], [1.429462, 4.359651, 45.12852], [4.377747, 4.517705, 28.677479], [4.444496, 4.438507, 36.568373], [4.509003, 4.343422, 44.608084], [5.754768, 5.909786, 22.979339], [5.539669, 6.081684, 30.956971], [5.505703, 5.920876, 38.899087], [5.682297, 5.763786, 46.822301], [3.343337, 3.120971, 30.957516], [3.376446, 2.960376, 38.899087], [3.250943, 2.756538, 46.857498], [0.018722, -0.008569, 24.981655], [0.000325, 0.0011, 32.943663], [-0.01165, 0.014612, 40.87272], [2.95011, 2.894719, 24.976281], [2.960824, 2.9616, 32.943663], [2.974403, 2.97842, 40.87549], [2.983346, 2.981286, 0.073464], [-0.019969, -0.042018, 28.972431], [0.000325, 0.0011, 36.913946], [0.01413, 0.040385, 44.839348], [2.980099, 2.920324, 28.972865], [2.960824, 2.9616, 36.913946], [2.953233, 3.003677, 44.859974], [3.009892, 5.624569, 26.930235], [3.080435, 5.919808, 34.928804], [3.04268, 6.17208, 42.884766], [5.860026, 2.691309, 26.98242], [5.801715, 2.959308, 34.928804], [5.834859, 3.193385, 42.88474], [2.864091, -0.304345, 22.983481], [2.847007, -0.202686, 30.937238], [2.841214, 0.003392, 38.899087], [2.887675, 0.31588, 46.857782], [0.110499, 2.758111, 30.93895], [0.119935, 2.963892, 38.899087], [0.062996, 3.273111, 46.867577]]}}, "run_times": ["r²SCAN relaxation of a strained layer in the DFT code, 4 runs (20 atoms): 51 to 176 s each on 16 vCPUs (AMD EPYC, Intel Xeon).", "r²SCAN bands and permittivity of a strained layer in the DFT code, 2 runs (20 atoms): 120 to 169 s each on 16 vCPUs (Intel Xeon).", "r²SCAN, HSE06, dielectric-dependent hybrid and spin–orbit levels of a strained layer in the DFT code, 2 runs (20 atoms): 188 to 229 s each on 16 vCPUs (AMD EPYC, Intel Xeon).", "r²SCAN relaxation of the superlattice (120 atoms): 354 s on 16 vCPUs (AMD EPYC)."]}